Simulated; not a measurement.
{"formula": "BaPtF6", "space_group": "R-3m", "property": "orbital make-up of the electronic states", "method": {"name": "r²SCAN, with Löwdin's projections of the states", "program": "our DFT code", "known_error": "In our tests on 61 crystals, our DFT code and VASP agreed within 0.05 eV on a centre and 1 point on a share nine times in ten, but another choice of orbitals often changes a share by 10 to 60% of itself, and typically moves a centre by 0.1 eV, or by 0.3 for an early metal's d and 0.7 for a metal's p."}, "notes": ["Our DFT code projects the states on free atoms' orbitals, made orthogonal by Löwdin's method, and our own script averages over energy, so counts and shares are approximate.", "A shell's centre is the mean energy of the middle 80% of its filled states, over all its element's atoms, and its marks are the means around their 10% and 90% points. Its count includes its share of the bonds, so a formally empty shell has one too.", "What a shell has below the lowest energy that is counted, as in the 2s bands of N, O and F, is left out, so its count can be short.", "Energies are from the valence-band top, and states are counted down to −12 eV, or −17 for Ba 5p. A shell may have gaps between its marks, so its centre is a mean and needn't be a level. Weight in a distant band can pull a mark far out, and the centre too.", "The shares of the highest filled and the lowest empty state are means over any states that are degenerate with them. Those within 0.3 eV can differ, since a flatter band nearby can outweigh that state.", "The rest of the states lies in shells that aren't named, such as most elements' outer s, or in no orbital, as between the atoms. Most metals' empty p shells aren't projected on, so their neighbours' counts and shares take in part of that weight.", "The empty d shell of Ba is projected on for the shares, and not for the counts.", "The d shell of Ba is wide enough to take in part of the neighbours' states, so its weight in the filled states can be too high.", "These states are calculated without spin–orbit coupling, which would split Ba 5p and Pt 5d.", "The remaining notes are on the crystal's structure and ground state.", "In our tests on compounds of Rh, Ir, Pd, Pt or Au with oxygen or a halogen, the gap in r²SCAN was typically 30 to 50% narrower than HSE06's, which may itself be too wide.", "With spin–orbit coupling a gap in r²SCAN is usually too narrow, so it needn't be nearer the real one than the gap without."], "structure": {"cell": {"a": 7.488, "c": 7.263}, "sites": [["Ba", "3a", 0, 0, 0], ["Pt", "3b", 0, 0, 0.5], ["F", "18h", 0.117, 0.883, 0.6671]], "relaxed_in": "r²SCAN", "starting_structure": "a calculated one from the Open Quantum Materials Database"}, "values": {"filled_shells": {"Ba 5p": {"electrons_per_atom": 6.0, "centre_eV": -10.01, "lower_mark_eV": -10.1, "upper_mark_eV": -8.9}, "Pt 5d": {"electrons_per_atom": 7.4, "centre_eV": -3.12, "lower_mark_eV": -6.2, "upper_mark_eV": -0.1}, "F 2p": {"electrons_per_atom": 5.6, "centre_eV": -3.36, "lower_mark_eV": -5.8, "upper_mark_eV": -1.4}}, "shares_within_0.3_eV_of_the_valence_band_top_percent": {"Pt 5d": 54, "F 2p": 44, "Ba 5d": 1, "the rest": 2}, "shares_within_0.3_eV_of_the_conduction_band_bottom_percent": {"Pt 5d": 55, "F 2p": 36, "Ba 5d": 2, "the rest": 6}, "shares_of_the_highest_filled_state_percent": {"Pt 5d": 50, "F 2p": 48, "Ba 5d": 1, "the rest": 1}, "shares_of_the_lowest_empty_state_percent": {"Pt 5d": 55, "F 2p": 33, "Ba 5d": 5, "the rest": 6}}, "ground_state": {"method": "r²SCAN", "program": "our DFT code", "energy_above_hull_meV_per_atom": 5, "magnetic_order": "none"}, "notes_on_the_results": {"notes": ["The highest energy at which Ba 5p holds most of the states is −9.87 eV, and the next band begins 3.35 eV above that.", "The remaining notes are on the crystal's structure and ground state.", "The crystal lies 5 meV per atom above another structure of this formula, one from OQMD in space group R-3."]}, "run_times": {"this_property": ["Our DFT code, r²SCAN single point with density of states, 2 runs (8 atoms, 5×5×5 k-mesh, 12×12×12 k-mesh for the density of states): 6 to 7 s each on 16 vCPUs (AMD EPYC).", "Of these, the runs added for the analysis of the shells (methods run: r²SCAN) used 1.9 vCPU-minutes.", "Of these, the runs added for the analysis of the band edges (methods run: r²SCAN) used 96 vCPU-seconds.", "A calculation may also rest on runs that weren't added for it."]}}